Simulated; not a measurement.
{"formula": "MgZnTeSe", "space_group": "R3m", "property": "infrared spectrum", "method": {"name": "r²SCAN+rVV10, from the harmonic vibrations at Γ and the Born charges, with the response to a field in r²SCAN", "program": "dft", "known_error": "In our tests of r²SCAN on 200 measured infrared and Raman lines of 41 crystals, half of the frequencies were within 1.6% and nine in ten within 7%, soft ones worst, but no intensity was compared with a measurement."}, "notes": ["By symmetry, the optical modes are 3A1 + 3E, seen in both Raman and infrared spectra.", "Only a few kinds of bond are examined in naming a mode's motion, so it may also stretch others.", "The lines are at their harmonic, transverse frequencies. Stability away from Γ wasn't calculated. Intensities are areas, averaged over directions and for a mole of the formula as it's written. A relative one has the largest as 100. Brackets give the direction of the field that is absorbed. Only the main shares of the kinetic energy are given.", "The values leave out spin–orbit coupling.", "The remaining notes are on the crystal's structure and ground state.", "The gap in r²SCAN+rVV10 is typically 20 to 30% too narrow, by our tests.", "With spin–orbit coupling a gap in r²SCAN+rVV10 is usually too narrow, so it needn't be nearer the real one than the gap without."], "structure": {"cell": {"a": 4.263, "c": 20.817}, "sites": [["Mg", "3a", 0, 0, 0], ["Zn", "3a", 0, 0, 0.4881], ["Te", "3a", 0, 0, 0.8654], ["Se", "3a", 0, 0, 0.37]], "relaxed_in": "r²SCAN+rVV10", "starting_structure": "a calculated one, made by putting other elements into a structure from the Materials Project or the Crystallography Open Database and relaxing it with the learned potential PET-OMat"}, "values": {"infrared_active_lines": 6, "strongest_line_cm-1": 276, "its_intensity_km_per_mol": 378, "total_intensity_km_per_mol": 877, "highest_polar_longitudinal_frequency_cm-1": 305, "lines": [{"frequency_cm-1": 50, "symmetry": "E (⊥ c)", "relative_intensity": 0, "raman_active": true, "kinetic_energy": "Se 49%, Te 22%, Mg 16%"}, {"frequency_cm-1": 146, "symmetry": "A1 (∥ c)", "relative_intensity": 0, "raman_active": true, "kinetic_energy": "Te 50%, Se 29%, Zn 20%"}, {"frequency_cm-1": 179, "symmetry": "E (⊥ c)", "relative_intensity": 47, "raman_active": true, "kinetic_energy": "Zn 65%, Te 35%"}, {"frequency_cm-1": 202, "symmetry": "A1 (∥ c)", "relative_intensity": 33, "raman_active": true, "kinetic_energy": "Zn 56%, Se 44%", "motion": "stretches Zn–Se"}, {"frequency_cm-1": 254, "symmetry": "A1 (∥ c)", "relative_intensity": 51, "raman_active": true, "kinetic_energy": "Mg 91%"}, {"frequency_cm-1": 276, "symmetry": "E (⊥ c)", "relative_intensity": 100, "raman_active": true, "kinetic_energy": "Mg 76%, Se 24%", "motion": "stretches Mg–Se"}]}, "ground_state": {"method": "r²SCAN+rVV10", "program": "dft", "energy_above_hull_meV_per_atom": 38, "magnetic_order": "none"}, "notes_on_the_results": {"notes": ["The Born charges, as means over directions and each element's atoms, are 1.97 for Mg, 1.95 for Zn, −1.90 for Te and −2.02 for Se."]}, "run_times": {"this_property": ["r²SCAN+rVV10 finite-difference Γ-point phonons with their ground state (4 atoms, 196 k-points): 20 s on 16 vCPUs (AMD EPYC).", "r²SCAN DFPT permittivity and Born charges with their ground state (4 atoms, 196 k-points, further k-points of its own for the field's response): 57 s on 4 vCPUs (Intel Xeon Platinum 8488C).", "Together these used 9.1 vCPU-minutes."]}}